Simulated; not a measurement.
{"series": "Grain boundaries in Rh (fcc): twist on (111)", "what_changes": "the twist angle", "about": "These values are gathered from the members' own records, and the series may have further members that aren't given here. A pair of members is compared in the methods that have both. The methods disagree on it if two put it in opposite orders, each by more than any stated margin, and it's otherwise too close to tell if one is within that margin. Signs are counted likewise. A percentage is null where the mean size is within the margin. Agreement between methods doesn't show that they're right.", "quantities": [{"quantity": "the boundary's energy, in J/m²", "methods_and_checks": ["DFT at 0 K in the DFT code, on the lowest form that a search with potentials found, but for any that was set aside. r²SCAN relaxed it, and PBEsol and RPBE are single points, scaled to their own bulk volumes. The parted faces keep the boundary's repeat, with no larger reconstruction, and may keep part of the boundary. This sort missed its lab check, of clean boundaries in metals. The median of three of our higher-energy boundaries stood for a polycrystal. The energies were measured hot, and ours are at 0 K. Works of separation are unchecked."], "members": [{"member": "21.8°, Σ21 (111) twist boundary", "r²SCAN": 0.679, "PBEsol": 0.74, "RPBE": 0.608}, {"member": "27.8°, Σ13 (111) twist boundary", "note": "With all its atoms free, the cleaved cell's thin grains or its second boundary changed, and r²SCAN's work of separation was 3.86 J/m². So the half of it around that boundary was held, which can leave the work a few per cent high.", "r²SCAN": 0.673, "PBEsol": 0.728, "RPBE": 0.6}, {"member": "32.2°, Σ39 (111) twist boundary", "r²SCAN": 0.673, "PBEsol": 0.728, "RPBE": 0.6}, {"member": "38.2°, Σ7 (111) twist boundary", "r²SCAN": 0.679, "PBEsol": 0.741, "RPBE": 0.608}, {"member": "60.0°, Σ3 (111)[1-10] symmetric tilt boundary", "r²SCAN": 0.132, "PBEsol": 0.122, "RPBE": 0.107}], "agreement": {"margin": 0.02, "all methods": {"on_each_member's_sign": {"agree": 5, "disagree": 0}, "on_each_pair's_order": {"agree": 4, "disagree": 0, "too_close_to_tell": 6}}, "PBEsol against r²SCAN": {"on_each_member's_sign": {"agree": 5, "disagree": 0}, "on_each_pair's_order": {"agree": 4, "disagree": 0, "too_close_to_tell": 6}, "mean_difference": 0.0446, "mean_absolute_difference_as_percent_of_the_mean_size": 8.6, "mean_absolute_difference_in_changes_between_members_as_percent_of_their_mean_size": 13.6}, "RPBE against r²SCAN": {"on_each_member's_sign": {"agree": 5, "disagree": 0}, "on_each_pair's_order": {"agree": 4, "disagree": 0, "too_close_to_tell": 6}, "mean_difference": -0.0626, "mean_absolute_difference_as_percent_of_the_mean_size": 11.0, "mean_absolute_difference_in_changes_between_members_as_percent_of_their_mean_size": 8.9}}}, {"quantity": "the work of separation, in J/m²", "methods_and_checks": ["DFT at 0 K in the DFT code, on the lowest form that a search with potentials found, but for any that was set aside. r²SCAN relaxed it, and PBEsol and RPBE are single points, scaled to their own bulk volumes. The parted faces keep the boundary's repeat, with no larger reconstruction, and may keep part of the boundary. This sort missed its lab check, of clean boundaries in metals. The median of three of our higher-energy boundaries stood for a polycrystal. The energies were measured hot, and ours are at 0 K. Works of separation are unchecked."], "members": [{"member": "21.8°, Σ21 (111) twist boundary", "r²SCAN": 3.87, "PBEsol": 4.19, "RPBE": 3.06}, {"member": "27.8°, Σ13 (111) twist boundary", "note": "With all its atoms free, the cleaved cell's thin grains or its second boundary changed, and r²SCAN's work of separation was 3.86 J/m². So the half of it around that boundary was held, which can leave the work a few per cent high.", "r²SCAN": 3.86, "PBEsol": 4.18, "RPBE": 3.06}, {"member": "32.2°, Σ39 (111) twist boundary", "r²SCAN": 3.86, "PBEsol": 4.18, "RPBE": 3.06}, {"member": "38.2°, Σ7 (111) twist boundary", "r²SCAN": 3.86, "PBEsol": 4.18, "RPBE": 3.06}, {"member": "60.0°, Σ3 (111)[1-10] symmetric tilt boundary", "r²SCAN": 4.39, "PBEsol": 4.78, "RPBE": 3.56}], "agreement": {"margin": 0.04, "all methods": {"on_each_member's_sign": {"agree": 5, "disagree": 0}, "on_each_pair's_order": {"agree": 4, "disagree": 0, "too_close_to_tell": 6}}, "PBEsol against r²SCAN": {"on_each_member's_sign": {"agree": 5, "disagree": 0}, "on_each_pair's_order": {"agree": 4, "disagree": 0, "too_close_to_tell": 6}, "mean_difference": 0.334, "mean_absolute_difference_as_percent_of_the_mean_size": 8.4, "mean_absolute_difference_in_changes_between_members_as_percent_of_their_mean_size": 13.1}, "RPBE against r²SCAN": {"on_each_member's_sign": {"agree": 5, "disagree": 0}, "on_each_pair's_order": {"agree": 4, "disagree": 0, "too_close_to_tell": 6}, "mean_difference": -0.808, "mean_absolute_difference_as_percent_of_the_mean_size": 20.4, "mean_absolute_difference_in_changes_between_members_as_percent_of_their_mean_size": 6.5}}}, {"quantity": "the excess volume, in Å³/Å²", "methods_and_checks": ["DFT at 0 K in the DFT code, on the lowest form that a search with potentials found, but for any that was set aside. r²SCAN relaxed it, and PBEsol and RPBE are single points, scaled to their own bulk volumes. The parted faces keep the boundary's repeat, with no larger reconstruction, and may keep part of the boundary. This sort missed its lab check, of clean boundaries in metals. The median of three of our higher-energy boundaries stood for a polycrystal. The energies were measured hot, and ours are at 0 K. Works of separation are unchecked."], "members": [{"member": "21.8°, Σ21 (111) twist boundary", "r²SCAN": 0.1}, {"member": "27.8°, Σ13 (111) twist boundary", "note": "With all its atoms free, the cleaved cell's thin grains or its second boundary changed, and r²SCAN's work of separation was 3.86 J/m². So the half of it around that boundary was held, which can leave the work a few per cent high.", "r²SCAN": 0.11}, {"member": "32.2°, Σ39 (111) twist boundary", "r²SCAN": 0.11}, {"member": "38.2°, Σ7 (111) twist boundary", "r²SCAN": 0.1}, {"member": "60.0°, Σ3 (111)[1-10] symmetric tilt boundary", "r²SCAN": 0.0}]}]}